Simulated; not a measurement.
{"subject": "Segregation of Si to the coincidence interface of Ir(111) with bcc Ta(110)", "series": ["Guests at the coincidence interface of Ir(111) with bcc Ta(110), in which the guest changes", "Si at the interfaces of Ir (fcc), in which the other material or the faces that meet changes"], "method": "Plane-wave PAW r²SCAN, at a cutoff of 570 eV, with no spin–orbit coupling, zero-point energy or entropy. The periodic cell has 112 sites and one guest for every 0.77 nm² of the interface, 8.2 Å from its images. Its size is fixed, and its second interface, whose atoms are held, is 13.4 Å away across the Ir. The learned potential PET-MAD proposed forms at the interface from 72 starts. r²SCAN relaxed 8 of those forms, mostly the likeliest to be lowest. The perfect crystal, in a cell of 108 sites, was searched likewise. The starts had the guest both on sites and in holes, and an atom that it replaces goes to the perfect crystal. A guest beside a vacancy wasn't tried, and a large one may lie lower there. Nor was it tried on the sites of the Ta or inside that, where it may lie lower. Relaxations ran to 0.015 eV/Å, looser than the program's default, on 5 k-points with a Gaussian smearing of 0.25 eV. Each energy is a single point on 33 k-points, at a smearing of 0.15 eV, with a search for lower electronic states, extrapolated to no smearing. In those the program solves a few k-points and interpolates to the rest, which isn't its default, and the search's trials take a coarser mesh. The other cells' meshes are about as dense. The other methods are such single points on r²SCAN's lowest structures, scaled to their own volume of Ir: PBEsol (330 eV, lengths × 0.9959) and RPBE (330 eV, lengths × 1.011). Neighbours are an element's atoms up to 1.25 times as far as its nearest. A segregation energy is a form's energy less that of the guest's lowest form in the perfect crystal, so a negative one means that the interface binds it. Whether the guest would dissolve or precipitate isn't tested.", "known_errors": "In our tests on 6 cases at interfaces, twice the area moved the lowest segregation energy by 0.04 eV on average (8% of the mean size, and at most 0.11 eV), and the change in the work of separation by 0.07 eV on average (8% of the mean size, and at most 0.18 eV). Harder searches on other potentials found a form over 0.05 eV lower, in the bulk or at the interface, in none of 20 random cases, and on the faces in 4 of 20. None of those tests had a compound wire or SiO2. ", "lab_check": "Too few measurements could be compared to pass or fail our segregation energies at interfaces. Against the only one, a loosely measured enthalpy at Al's interface with Al₂O₃, r²SCAN bound the guest too weakly, by 57% of the measured size.", "clean_interface": {"method": "r²SCAN", "surface_cells_of_wire_and_partner": [6, 5], "angle_between_their_shortest_lattice_vectors_deg": 19.5, "wire_strain_percent": 0, "partner_principal_strains_percent": [0.8, -1.3], "wire_thickness_A": 13.4, "partner_thickness_A": 9.3, "wire_atoms_in_a_full_layer": 12, "wire_atoms_added_at_the_interface": 0, "wires_outer_layers": [{"atoms": 12, "spacing_from_the_partners_first_layer_A": 2.3}], "pairs_across_the_interface": {"Ir-Ta": {"shortest_A": 2.51, "within_3.73_A": {"pairs_per_nm2": 52.1, "mean_A": 3.0}}}, "work_of_separation_J_m2": 5.7, "work_of_parting_one_layer_within_the_wire_J_m2": 3.67, "found_by": "learned potentials' searches over translations and the number of the wire's atoms, with the lowest forms relaxed in r²SCAN. The orientation and termination were chosen, and the interface was kept sharp."}, "in_the_perfect_crystal": [{"form": "in place of Ir", "r²SCAN": {"site_without_the_guest": {"neighbours": "12 Ir at a mean 2.72 Å", "Voronoi_volume_A3": 14.2}, "guest_to_neighbours_A": {"Ir": [2.7, 2.7, 2.7, 2.7, 2.7, 2.7, 2.7, 2.7, 2.7, 2.7, 2.7, 2.7]}, "guest_Voronoi_volume_A3": 13.9, "largest_move_of_the_host_A": 0.02, "guest_Bader_charge_e": 1.0}}], "at_the_interface": [{"form": "in place of Ir, 1.2 Å from the plane", "such_places_per_nm2": 2.6, "r²SCAN": {"site_without_the_guest": {"neighbours": "1 Ta at a mean 2.51 Å and 9 Ir at a mean 2.71 Å", "Voronoi_volume_A3": 14.9}, "guest_off_that_site_A": 0.37, "guest_to_neighbours_A": {"Ir": [2.39, 2.45, 2.46, 2.5, 2.65, 2.67, 2.75, 2.82, 2.91], "Ta": [2.58]}, "guest_Voronoi_volume_A3": 13.5, "largest_move_of_the_host_A": 0.43, "guest_Bader_charge_e": 0.99, "segregation_energy_eV": -0.25}}, {"form": "in place of Ir, 1.2 Å from the plane", "such_places_per_nm2": 2.6, "r²SCAN": {"site_without_the_guest": {"neighbours": "2 Ta at a mean 2.79 Å and 9 Ir at a mean 2.72 Å", "Voronoi_volume_A3": 14.8}, "guest_off_that_site_A": 0.49, "guest_to_neighbours_A": {"Ir": [2.39, 2.43, 2.44, 2.52, 2.52, 2.67, 2.7, 2.9, 2.96], "Ta": [2.58]}, "guest_Voronoi_volume_A3": 13.2, "largest_move_of_the_host_A": 0.6, "guest_Bader_charge_e": 1.12, "segregation_energy_eV": -0.14}}, {"form": "in place of Ir, 3.4 Å from the plane (the tightest site)", "such_places_per_nm2": 2.6, "r²SCAN": {"site_without_the_guest": {"neighbours": "12 Ir at a mean 2.72 Å", "Voronoi_volume_A3": 14.2}, "guest_to_neighbours_A": {"Ir": [2.58, 2.59, 2.62, 2.65, 2.66, 2.71, 2.71, 2.71, 2.76, 2.81, 2.81, 2.95]}, "guest_Voronoi_volume_A3": 14.0, "largest_move_of_the_host_A": 0.14, "guest_Bader_charge_e": 0.99, "segregation_energy_eV": -0.13}}, {"form": "in place of Ir, 1.1 Å from the plane", "such_places_per_nm2": 2.6, "r²SCAN": {"site_without_the_guest": {"neighbours": "9 Ir at a mean 2.73 Å and 3 Ta at a mean 2.85 Å", "Voronoi_volume_A3": 14.7}, "guest_to_neighbours_A": {"Ir": [2.41, 2.5, 2.5, 2.57, 2.57, 2.59, 2.88, 2.91, 2.92], "Ta": [2.78, 3.12, 3.13]}, "guest_Voronoi_volume_A3": 13.9, "largest_move_of_the_host_A": 0.28, "guest_Bader_charge_e": 1.04, "segregation_energy_eV": -0.05}}, {"form": "in place of Ir, 3.4 Å from the plane", "such_places_per_nm2": 2.6, "r²SCAN": {"site_without_the_guest": {"neighbours": "12 Ir at a mean 2.73 Å", "Voronoi_volume_A3": 14.4}, "guest_to_neighbours_A": {"Ir": [2.62, 2.62, 2.63, 2.67, 2.73, 2.73, 2.74, 2.76, 2.77, 2.77, 2.78, 2.81]}, "guest_Voronoi_volume_A3": 14.2, "largest_move_of_the_host_A": 0.07, "guest_Bader_charge_e": 0.93, "segregation_energy_eV": -0.05}}, {"form": "in place of Ir, 3.4 Å from the plane", "such_places_per_nm2": 2.6, "r²SCAN": {"site_without_the_guest": {"neighbours": "12 Ir at a mean 2.73 Å", "Voronoi_volume_A3": 14.3}, "guest_to_neighbours_A": {"Ir": [2.63, 2.64, 2.65, 2.66, 2.68, 2.7, 2.7, 2.75, 2.76, 2.77, 2.78, 2.83]}, "guest_Voronoi_volume_A3": 14.1, "largest_move_of_the_host_A": 0.07, "guest_Bader_charge_e": 0.95, "segregation_energy_eV": -0.02}}, {"form": "in place of Ir, 1.1 Å from the plane (the roomiest site)", "such_places_per_nm2": 2.6, "r²SCAN": {"site_without_the_guest": {"neighbours": "1 Ta at a mean 2.51 Å and 9 Ir at a mean 2.75 Å", "Voronoi_volume_A3": 15.2}, "guest_off_that_site_A": 0.46, "guest_to_neighbours_A": {"Ir": [2.4, 2.46, 2.51, 2.51, 2.61, 2.65, 2.77, 2.79, 2.95], "Ta": [2.61]}, "guest_Voronoi_volume_A3": 13.7, "largest_move_of_the_host_A": 0.4, "guest_Bader_charge_e": 0.98, "segregation_energy_eV": 0.06}}], "lowest_form": {"segregation_energy_eV": {"r²SCAN": -0.25, "PBEsol": -0.24, "RPBE": -0.27}, "agreement": "The methods agree on the sign. In r²SCAN, PBEsol and RPBE the interface binds the guest. They span 0.03 eV, or 11% of the largest."}, "cohesion": {"method": "The cell is parted between its two materials by 13 Å of vacuum, with a dipole correction, and relaxed. The change in the work of separation is the guest's energy on the faces less that in its lowest form at the interface (Rice and Wang's measure), so a positive one strengthens it and a negative one embrittles it. This is ideal brittle parting, with no plasticity, and it matters only as far as the guest gathers there. r²SCAN relaxed 4 of the potential's forms on the faces. The two materials stay joined at the cell's second interface.", "lab_check": "This sort missed its lab check, of the sign of a guest's effect on adhesion. With the guest in the lowest form that counted on either face, r²SCAN (in some cases r²SCAN+rVV10) had the right sign in 12 of 13 cases where it lowers a measured adhesion, and in 6 of 11 where it raises one (3 of 11 before we found values on oxides' faces unsound, and stopped counting them). With the guest kept on the wire's face those were 9 of 13 and 9 of 11. Most of the measurements are loose, and a bare face can be far more reactive than a real one.", "doubts": ["Some of these results are doubtful; see the notes after them."], "with_the_guest_on_the_face_of_the_wire": {"form": "added, 1.7 Å beyond the outermost plane of the face of Ir", "r²SCAN": {"guest_to_neighbours_A": {"Ir": [2.34, 2.34, 2.34]}, "largest_move_of_the_host_A": 0.12, "guest_Bader_charge_e": 1.13, "change_in_work_function_eV": -0.24, "segregation_energy_eV": -0.93}, "change_in_work_of_separation_eV_per_guest": {"r²SCAN": -0.67, "PBEsol": -0.58, "RPBE": -0.59}}, "with_the_guest_on_the_face_of_the_other_material": {"form": "added, 1.6 Å beyond the outermost plane of the face of Ta", "r²SCAN": {"guest_to_neighbours_A": {"Ta": [2.46, 2.46, 2.73, 2.74]}, "largest_move_of_the_host_A": 0.23, "guest_Bader_charge_e": -0.85, "change_in_work_function_eV": -0.03}}, "notes_on_the_results": {"doubts": ["The clean Ir parts more easily within itself, so this isn't where the joint would break, and its own atoms may also gain by staying on the other face."]}}, "structure": {"about": "The lowest form at the interface, relaxed in r²SCAN, in Å, from the guest outwards. The interface is normal to z.", "cell": [[-4.078, 7.063, 0.0], [-6.797, -7.063, 0.0], [-0.947, -0.616, 22.764]], "atoms": "Si 0.00 0.00 0.00; Ir 1.30 0.77 -1.86; Ir -0.06 -1.64 -1.83; Ir -1.45 0.74 -1.85; Ir -1.30 -2.04 0.64; Ta -0.32 0.35 2.53; Ir 2.61 0.02 0.44; Ir 1.18 2.34 0.51; Ir -1.52 2.25 0.40; Ir 1.37 -2.42 0.45; Ir -2.88 0.07 0.40; Ir 2.66 -1.61 -1.84; Ir -0.11 3.11 -1.83; Ir -2.78 -1.59 -1.84; Ta 0.23 -2.48 2.79; Ta 2.20 1.77 2.75; Ta 2.70 -1.13 2.72; Ta -2.77 -1.05 2.75; Ta -0.76 3.15 2.70; Ir -0.07 1.52 -4.05; Ir 1.30 -0.83 -4.05; Ir -1.42 -0.84 -4.05; Ir 2.64 3.09 -1.81; Ir 4.02 0.71 -1.86; Ir 3.92 2.24 0.42; Ir 1.26 -3.97 -1.82; Ta -3.20 1.77 2.74; Ir -1.46 -3.95 -1.83; Ir -4.17 0.77 -1.84; Ir -0.20 -4.63 0.53; Ir -4.00 -2.43 0.47; Ir -0.08 4.70 0.48; Ir 2.67 1.52 -4.08; Ta -2.21 -3.78 2.70; Ta 1.17 -0.30 5.01; Ir -2.80 1.52 -4.07; Ir -0.08 -3.20 -4.07; Ta -1.77 1.10 5.02; Ta -1.26 -1.71 5.09; Ta 1.54 4.71 2.71; Ta 0.66 2.54 5.08; Ir 1.29 3.85 -4.05; Ir 4.01 -0.85 -4.05; Ir -1.44 3.87 -4.04; Ir -4.14 -0.83 -4.04; Ir -2.80 -3.18 -4.04; Ir 1.30 5.41 -1.84; Ta 1.75 -3.13 5.07; Ir -0.06 -0.05 -6.26; Ta 3.62 1.13 5.07; Ta -4.27 -0.27 5.05; Ir 1.29 2.29 -6.27; Ir 2.67 -0.07 -6.27; Ir -1.42 2.29 -6.27; Ir 1.29 -2.41 -6.27; Ta -0.72 -4.52 5.09; Ir -2.77 -0.07 -6.27; Ir -1.43 -2.42 -6.27; Ir -1.44 -5.54 -4.05; Ta -3.73 -3.09 5.07; Ir 1.30 6.96 0.33; Ta -1.73 -6.53 2.72; Ta -0.34 0.45 7.35; Ta 0.10 5.37 5.08; Ta 0.22 -2.37 7.38; Ir 4.01 2.29 -6.27; Ir -0.07 4.64 -6.27; Ir -0.07 -4.78 -6.26; Ta 2.11 1.88 7.36; Ta 2.68 -0.96 7.37; Ta -2.76 -0.95 7.38; Ta -0.85 3.28 7.40; Ir 2.65 4.65 -6.26; Ir 5.38 -0.05 -6.25; Ta -3.31 1.88 7.36; Ta -2.22 -3.77 7.41; Ir 1.33 0.69 -8.48; Ir -0.08 -1.61 -8.46; Ir -1.41 0.72 -8.51; Ta 1.58 4.72 7.38; Ir -0.05 3.05 -8.48; Ir 2.65 -1.66 -8.48; Ir -2.78 -1.66 -8.48; Ir 2.64 3.09 -8.46; Ir 4.03 0.72 -8.51; Ir 1.27 -3.98 -8.47; Ir -4.11 0.69 -8.48; Ir -1.41 -4.02 -8.48; Ta 1.15 -0.22 9.73; Ta -1.23 -1.65 9.74; Ta -1.92 1.26 9.69; Ta -1.70 -6.59 7.37; Ta 0.66 2.53 9.73; Ir 1.28 5.45 -8.46; Ta 1.72 -2.95 9.72; Ta 3.52 1.26 9.69; Ta -4.29 -0.22 9.73; Ta -0.70 -4.53 9.73; Ta -3.72 -2.95 9.72; Ir 1.33 -0.92 -10.77; Ir -1.47 -0.85 -10.76; Ir 0.04 1.45 -10.81; Ir -0.09 -3.16 -10.67; Ta 0.13 5.41 9.74; Ir 2.72 1.53 -10.76; Ir -2.72 1.53 -10.76; Ir 1.27 3.90 -10.67; Ir -1.42 3.75 -10.72; Ir 3.97 -0.85 -10.76; Ir -2.78 -3.31 -10.72; Ir -4.11 -0.92 -10.77; Ir -1.31 -5.61 -10.81"}, "run_times": ["relaxations with the learned potential PET-MAD, which propose the guest's sites, 3 runs (108 to 112 atoms): 82 to 209 s each on 16 vCPUs (AMD EPYC).", "r²SCAN relaxation, 15 runs (108 to 113 atoms): 135 to 2,556 s each on 8 vCPUs (AMD EPYC, Intel Xeon).", "r²SCAN single point, with a search for lower electronic states, in the DFT code, 10 runs (108 to 112 atoms): 302 to 3,198 s each on 16 vCPUs (AMD EPYC, AMD EPYC 9755, Intel Xeon).", "PBEsol stresses of the perfect crystal, for its lattice, in the DFT code (1 atoms): 5 s on 16 vCPUs (AMD EPYC).", "PBEsol single point, with a search for lower electronic states, in the DFT code, 4 runs (108 to 112 atoms): 121 to 668 s each on 8 vCPUs (AMD EPYC, Intel Xeon).", "RPBE stresses of the perfect crystal, for its lattice, in the DFT code (1 atoms): 5 s on 16 vCPUs (AMD EPYC).", "RPBE single point, with a search for lower electronic states, in the DFT code, 4 runs (108 to 112 atoms): 145 to 617 s each on 8 vCPUs (AMD EPYC, Intel Xeon).", "r²SCAN relaxation (112 atoms): 18 s on one H200.", "r²SCAN relaxation, 4 runs (112 to 113 atoms): 459 to 1,720 s each on 16 vCPUs (Intel Xeon, Intel Xeon Platinum 8124M).", "r²SCAN relaxation (112 atoms): 18 s on one H100.", "r²SCAN single point, with a search for lower electronic states, in the DFT code (112 atoms): 77 s on one H200.", "r²SCAN single point, with a search for lower electronic states, in the DFT code, 4 runs (112 to 113 atoms): 85 to 94 s each on one H100.", "PBEsol single point, with a search for lower electronic states, in the DFT code, 3 runs (112 to 113 atoms): 29 to 39 s each on one H100.", "PBEsol single point, with a search for lower electronic states, in the DFT code (112 atoms): 934 s on 16 vCPUs (Intel Xeon).", "RPBE single point, with a search for lower electronic states, in the DFT code, 3 runs (112 to 113 atoms): 28 to 32 s each on one H100.", "RPBE single point, with a search for lower electronic states, in the DFT code (112 atoms): 722 s on 16 vCPUs (Intel Xeon 6975P-C)."]}